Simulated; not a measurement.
{"formula": "Cs2NaTl3I6", "space_group": "C2/m", "property": "orbital make-up of the electronic states", "method": {"name": "r²SCAN+rVV10, with Löwdin's projections of the states", "program": "our DFT code", "known_error": "In our tests on 61 crystals, our DFT code and VASP agreed within 0.05 eV on a centre and 1 point on a share nine times in ten, but another choice of orbitals often changes a share by 10 to 60% of itself, and typically moves a centre by 0.1 eV, or by 0.3 for an early metal's d and 0.7 for a metal's p."}, "notes": ["Our DFT code projects the states on free atoms' orbitals, made orthogonal by Löwdin's method, and our own script averages over energy, so counts and shares are approximate.", "A shell's centre is the mean energy of the middle 80% of its filled states, over all its element's atoms, and its marks are the means around their 10% and 90% points. Its count includes its share of the bonds, so a formally empty shell has one too.", "Energies are from the valence-band top, and states are counted down to −17 eV. A shell may have gaps between its marks, so its centre is a mean and needn't be a level. Weight in a distant band can pull a mark far out, and the centre too.", "The shares of the highest filled and the lowest empty state are means over any states that are degenerate with them. Those within 0.3 eV can differ, since a flatter band nearby can outweigh that state.", "The rest of the states lies in shells that aren't named, such as most elements' outer s, or in no orbital, as between the atoms. Most metals' empty p shells aren't projected on, so their neighbours' counts and shares take in part of that weight.", "The empty d shell of Cs isn't projected on, so the other atoms' shares take in part of that weight.", "These states are calculated without spin–orbit coupling, which would split Cs 5p, I 5p and Tl 6p.", "The remaining notes are on the crystal's structure and ground state.", "Without spin–orbit coupling, the gap in r²SCAN+rVV10 of a halide of Tl or Pb is typically about 10% too narrow.", "With spin–orbit coupling a gap in r²SCAN+rVV10 is usually too narrow, so it needn't be nearer the real one than the gap without."], "values": {"filled_shells": {"Cs 5p": {"electrons_per_atom": 6.0, "centre_eV": -7.39, "lower_mark_eV": -7.5, "upper_mark_eV": -7.3}, "Tl 6s": {"electrons_per_atom": 2.0, "centre_eV": -3.8, "lower_mark_eV": -4.5, "upper_mark_eV": -0.2}, "Tl 6p": {"electrons_per_atom": 0.9, "centre_eV": null, "lower_mark_eV": null, "upper_mark_eV": -1.0}, "I 5p": {"electrons_per_atom": 5.5, "centre_eV": -1.08, "lower_mark_eV": -2.2, "upper_mark_eV": -0.3}}, "shares_within_0.3_eV_of_the_valence_band_top_percent": {"I 5p": 77, "Tl 6s": 20, "Tl 6p": 1, "the rest": 2}, "shares_within_0.3_eV_of_the_conduction_band_bottom_percent": {"Tl 6p": 73, "I 5p": 3, "the rest": 24}, "shares_of_the_highest_filled_state_percent": {"I 5p": 78, "Tl 6s": 20, "the rest": 2}, "shares_of_the_lowest_empty_state_percent": {"Tl 6p": 68, "I 5p": 1, "the rest": 31}}, "structure": {"cell": {"a": 8.857, "b": 15.074, "c": 8.598, "beta": 109.7}, "sites": [["Cs", "4g", 0, 0.3374, 0], ["Na", "2a", 0, 0, 0], ["Tl", "2d", 0, 0.5, 0.5], ["Tl", "4h", 0, 0.1748, 0.5], ["I", "4i", 0.2107, 0, 0.7295], ["I", "8j", 0.2305, 0.1492, 0.2507]], "relaxed_in": "r²SCAN+rVV10", "starting_structure": "a calculated one from the Alexandria database"}, "ground_state": {"method": "r²SCAN+rVV10", "program": "our DFT code", "energy_above_hull_meV_per_atom": 53, "magnetic_order": "none"}, "notes_on_the_results": {"notes": ["Part of Tl 6p lies far down, among the s bands, which pull its lower mark down to −11.4 eV, and can pull its centre too, which comes out at −2.84 eV, so neither is given as a value.", "The highest energy at which Cs 5p holds most of the states is −7.28 eV, and the next band begins 2.75 eV above that."]}, "run_times": {"this_property": ["Our DFT code, r²SCAN+rVV10 single point with density of states (12 atoms, 48 k-points, 448-point k-mesh for the density of states): 69 s on 16 vCPUs (Intel Xeon)."]}}